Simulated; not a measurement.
{"formula": "Rb3LiNp2S6", "space_group": "C2/m", "property": "Mössbauer parameters", "of": {"nucleus": "237Np"}, "method": {"name": "r²SCAN+rVV10", "program": "dft", "known_error": "In our tests its isomer shifts missed 6 measured ones by 6 mm/s on average, of a range of 92."}, "notes": ["The parameters are for atoms at rest. They are calculated with harder PAW data than usual. Velocities are for the γ ray of 59.54 keV. The coupling is eQVzz, for the ground level's tabulated quadrupole moment Q of +3886 mb (Stone, IAEA, INDC(NDS)-0833, 2021).", "The isomer shift is against NpAl₂, from the density at the nucleus by a straight line that is fitted to the measured shifts of 6 sites. So few sites, of which only one is in a metal, make the known error itself unsure. The one of Np(VI) was missed by 16 mm/s when it was left out of the fit. We haven't compared this nucleus's calculated couplings with measured ones.", "Spin–orbit coupling is left out, which can move the gradients at and beside Np. In our tests it moved some heavy elements' by next to nothing, and Bi's in Bi₂Se₃ by over half.", "The gradients are those of the magnetic state, whose order, uneven filling of the orbitals or slight distortion can give a site a gradient or an asymmetry that the structure's symmetry forbids.", "The remaining notes are on the crystal's structure and ground state.", "A partly filled 5f shell has several states in r²SCAN, and a calculation can end in one that is up to 0.1 eV per atom above the lowest, with another gap and another ranking of the magnetic orders.", "The ground state's moments on neptunium are the spins alone, without the orbital moments that spin–orbit coupling brings. The real moments on neptunium, and their order, may be quite different, or they may vanish.", "r²SCAN puts the filled 5f levels of neptunium too high and the empty ones too low, so the real gap may be much wider than r²SCAN's.", "With spin–orbit coupling a gap in r²SCAN+rVV10 is usually too narrow, so it needn't be nearer the real one than the gap without.", "r²SCAN+rVV10 can choose the wrong magnetic order, or give one to a crystal that really has none."], "values": {"sites": {"Np": {"isomer_shift_mm_per_s": -4, "quadrupole_coupling_mm_per_s": null}}}, "structure": {"cell": {"a": 7.022, "b": 12.186, "c": 7.903, "beta": 106.98}, "sites": [["Rb", "2a", 0, 0, 0], ["Rb", "4g", 0, 0.3426, 0], ["Li", "2d", 0, 0.5, 0.5], ["Np", "4h", 0, 0.1672, 0.5], ["S", "4i", 0.2166, 0, 0.6881], ["S", "8j", 0.2395, 0.3248, 0.6945]], "relaxed_in": "r²SCAN+rVV10", "starting_structure": "a calculated one from the Alexandria database"}, "ground_state": {"method": "r²SCAN+rVV10", "program": "dft", "energy_above_hull_meV_per_atom": 12, "magnetic_order": "antiferromagnetic"}, "notes_on_the_results": {"notes": ["At Np the calculation gives a quadrupole coupling eQVzz of +24.59 mm/s, from Vzz = +12.6 at 56° to its shortest bond (to S) and η = 0.10, with Vzz in 10²¹ V/m².", "No quadrupole coupling is given as a value, since the f shell may be partly filled, and this calculation can't be relied on for which of its orbitals are filled.", "No hyperfine field is given, since at Np it usually comes mostly from the 5f electrons' orbital moment, which needs spin–orbit coupling."]}, "run_times": {"this_property": ["r²SCAN+rVV10 single point with electric field gradients (24 atoms, 96 k-points, spin-polarised, 800 eV cutoff): 48 min on 32 vCPUs (Intel Xeon)."]}}